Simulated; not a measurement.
{"conductor": "Ir (fcc)", "space_group": "Fm-3m (225)", "shape": "a free-standing (111) film", "atoms_in_the_bare_cut's_repeat": "Ir14", "cover_on_the_upper_face": "N", "nominal_thickness_nm_at_r²SCAN's_lattice": 3.11, "series": ["The (111) films of Ir (fcc), with N on the upper face", "Covers on the 3.11 nm (111) film of Ir (fcc)"], "about": "The ballistic conductance counts the channels that are open along the current, with the atoms at rest. It's the most that this perfect periodic structure could pass, with ideal contacts, and isn't a resistivity: a real line conducts far less once it's longer than a mean free path, and roughness can scatter its surface's states most.", "method": "Plane-wave PAW DFT in VASP, in r²SCAN, PBEsol, RPBE and PBEsol+SOC, at 450 eV, with the datasets N and Ir, about 13 Å of vacuum and no dipole correction. The structure is r²SCAN's, and in PBEsol and RPBE it's scaled evenly to that method's own bulk volume, without being relaxed again. PBEsol+SOC adds spin–orbit coupling to PBEsol's converged potential, without further self-consistency. The self-consistent run, which gives the work function, has a Gaussian smearing of 0.06 eV, and k-points that span 60 Å or more. In its fixed potential we took the bands and their slopes at 170 k-points in r²SCAN. Our own script then continued each level linearly across its cell of that mesh, found the chemical potential at 300 K, and averaged the number of open channels over the electrons' energies. The bulk's values are calculated likewise, along the same direction. The nominal thickness is that of a layer that holds the conductor's atoms at the bulk's mean volume for an atom. The adsorption energy is over the bare film and half of a molecule of N2, at 0 K and with no zero-point energy, so a negative one binds. 1 fΩ m² is 10⁻¹⁵ Ω m², and one quantum is 77.5 µS.", "structure_found_by": "It's a flat cut through the crystal. It keeps r²SCAN's bulk lattice along its plane, in the shortest repeat. PBEsol relaxed all its atoms, both as cut and from a shaken start with no symmetry. The shaken one ended no lower, to within 6 meV, so r²SCAN then relaxed the other. Longer repeats and other packings weren't searched, so it needn't be the lowest form, and a real film might reconstruct or break up. One N atom in each 2 of those repeats was then set on the upper face at 6 places in turn, and the whole film was shaken and relaxed in PBEsol. Those ended up to 0.01 eV apart, and r²SCAN relaxed the lowest, in any symmetry that it nearly had and that cost it no energy. Other coverages, other orders and starts beneath the face weren't tried. The cover has one atom in every 2 repeats of the bare film, or 7.8 per nm². It's perfectly ordered, so it changes the bands but scatters nothing. Its atoms lie 2.7 Å apart, in rows that are 4.7 Å apart and run at 60° to [10-1] and 30° to [1-21]. r²SCAN's relaxation has 0.1 eV of smearing, and k-points that span 40 Å or more. With those it also tried a start with parallel moments and one with mixed signs, and larger moments where a start didn't settle. No moment of 0.1 μB stayed that lowers the cell by 3 meV, so the final runs start with no spin.", "tests": "Our sums gave free electrons' exact conductance within 1% in one, two and three dimensions, but they can miscount at a node or a small gap, usually upwards, unless the mesh there is very fine. Several metals' bulk conductances are within about 1% of those that a second code, our DFT code, gave by another method, and CoSi's and CuAl2's within 3%. A finer mesh moved most tested bulks' by at most about 1%. In seven films, of Cu, Ru, Mo, NiAl, MoP, CoSi and NbAs, a cutoff of 600 eV, 5 Å more vacuum, denser k-points or a finer mesh for the bands moved r²SCAN's conductance by at most 1.1%, its excess energy by 0.4% and its work function by 0.03 eV (0.7%). ", "lab_check": "The conductance hasn't been checked against measurements. The work functions missed our check, on 24 clean faces of ten elements, in films of 1.5 nm or more, against Derry, Kern and Worth's recommended values (as arXiv:1902.07811 quotes them). On average r²SCAN's were 0.28 eV (5.9%) off, PBEsol's 0.20 eV (4.2%) and RPBE's 0.41 eV (8.7%), mostly too low, where our mark was 5%. Their changes between faces were 38 to 43% off, against a mark of 35%, though about 89% had the right sign.", "results": {"r²SCAN": {"ballistic_conductance_along": {"[10-1]": {"in_quanta_of_2e2_over_h_per_nm_of_width": 59.2, "per_area_of_the_cross_section_per_fOhm_m2": 1.47, "the_bulk's_per_fOhm_m2": 2.01, "over_the_bulk's": 0.734, "over_the_bare_film's": 0.839, "quanta_with_the_chemical_potential_shifted_by_eV": {"-0.2": 59.0, "-0.1": 59.9, "+0.1": 57.9, "+0.2": 56.7}, "conductivity_over_the_bulk's_if_all_states_had_one_lifetime": 0.539}, "[1-21]": {"in_quanta_of_2e2_over_h_per_nm_of_width": 60.2, "per_area_of_the_cross_section_per_fOhm_m2": 1.5, "the_bulk's_per_fOhm_m2": 1.99, "over_the_bulk's": 0.753, "over_the_bare_film's": 0.884, "quanta_with_the_chemical_potential_shifted_by_eV": {"-0.2": 60.0, "-0.1": 60.9, "+0.1": 59.8, "+0.2": 58.6}, "conductivity_over_the_bulk's_if_all_states_had_one_lifetime": 0.584}}, "density_of_states_at_the_chemical_potential_per_eV_and_atom_of_the_conductor": 0.945, "the_bulk's_density_of_states": 0.876, "mean_of_the_two_faces'_work_functions_eV": 5.89, "adsorption_energy_eV_per_atom": 0.25}, "PBEsol": {"lengths_scaled_by": 0.9951, "ballistic_conductance_along": {"[10-1]": {"in_quanta_of_2e2_over_h_per_nm_of_width": 58.9, "per_area_of_the_cross_section_per_fOhm_m2": 1.47, "the_bulk's_per_fOhm_m2": 2.04, "over_the_bulk's": 0.721, "over_the_bare_film's": 0.839, "quanta_with_the_chemical_potential_shifted_by_eV": {"-0.2": 59.0, "-0.1": 59.7, "+0.1": 57.6, "+0.2": 57.3}, "conductivity_over_the_bulk's_if_all_states_had_one_lifetime": 0.526}, "[1-21]": {"in_quanta_of_2e2_over_h_per_nm_of_width": 60.2, "per_area_of_the_cross_section_per_fOhm_m2": 1.51, "the_bulk's_per_fOhm_m2": 2.02, "over_the_bulk's": 0.744, "over_the_bare_film's": 0.889, "quanta_with_the_chemical_potential_shifted_by_eV": {"-0.2": 60.1, "-0.1": 61.4, "+0.1": 59.2, "+0.2": 58.7}, "conductivity_over_the_bulk's_if_all_states_had_one_lifetime": 0.574}}, "density_of_states_at_the_chemical_potential_per_eV_and_atom_of_the_conductor": 0.956, "the_bulk's_density_of_states": 0.895, "mean_of_the_two_faces'_work_functions_eV": 5.9, "adsorption_energy_eV_per_atom": 0.02}, "RPBE": {"lengths_scaled_by": 1.0091, "ballistic_conductance_along": {"[10-1]": {"in_quanta_of_2e2_over_h_per_nm_of_width": 58.7, "per_area_of_the_cross_section_per_fOhm_m2": 1.45, "the_bulk's_per_fOhm_m2": 1.99, "over_the_bulk's": 0.726, "over_the_bare_film's": 0.841, "quanta_with_the_chemical_potential_shifted_by_eV": {"-0.2": 58.3, "-0.1": 59.2, "+0.1": 57.0, "+0.2": 56.8}, "conductivity_over_the_bulk's_if_all_states_had_one_lifetime": 0.528}, "[1-21]": {"in_quanta_of_2e2_over_h_per_nm_of_width": 59.9, "per_area_of_the_cross_section_per_fOhm_m2": 1.48, "the_bulk's_per_fOhm_m2": 1.98, "over_the_bulk's": 0.747, "over_the_bare_film's": 0.89, "quanta_with_the_chemical_potential_shifted_by_eV": {"-0.2": 59.4, "-0.1": 60.9, "+0.1": 58.8, "+0.2": 58.5}, "conductivity_over_the_bulk's_if_all_states_had_one_lifetime": 0.574}}, "density_of_states_at_the_chemical_potential_per_eV_and_atom_of_the_conductor": 1.04, "the_bulk's_density_of_states": 0.967, "mean_of_the_two_faces'_work_functions_eV": 5.68, "adsorption_energy_eV_per_atom": 0.53}, "PBEsol+SOC": {"lengths_scaled_by": 0.9951, "ballistic_conductance_along": {"[10-1]": {"in_quanta_of_2e2_over_h_per_nm_of_width": 54.3, "per_area_of_the_cross_section_per_fOhm_m2": 1.36, "the_bulk's_per_fOhm_m2": 1.94, "over_the_bulk's": 0.7, "over_the_bare_film's": 0.802, "quanta_with_the_chemical_potential_shifted_by_eV": {"-0.2": 53.8, "-0.1": 54.4, "+0.1": 53.2, "+0.2": 52.3}, "conductivity_over_the_bulk's_if_all_states_had_one_lifetime": 0.505}, "[1-21]": {"in_quanta_of_2e2_over_h_per_nm_of_width": 56.6, "per_area_of_the_cross_section_per_fOhm_m2": 1.41, "the_bulk's_per_fOhm_m2": 1.92, "over_the_bulk's": 0.737, "over_the_bare_film's": 0.864, "quanta_with_the_chemical_potential_shifted_by_eV": {"-0.2": 56.1, "-0.1": 56.9, "+0.1": 55.5, "+0.2": 54.4}, "conductivity_over_the_bulk's_if_all_states_had_one_lifetime": 0.57}}, "density_of_states_at_the_chemical_potential_per_eV_and_atom_of_the_conductor": 0.955, "the_bulk's_density_of_states": 0.91}}, "agreement_on_the_conductance_per_area": {"[10-1]": {"range_across_methods_as_percent_of_their_mean": 8, "it_is": "below the bulk's in every method"}, "[1-21]": {"range_across_methods_as_percent_of_their_mean": 6, "it_is": "below the bulk's in every method"}}, "inside_the_film": {"about": "In r²SCAN. The shares of the conductance along [10-1] weigh each state by its projections on the atoms' spheres, which favour d orbitals.", "layers": 14, "spacings_of_the_top_layers_in_the_bulk_and_here_A": [[2.224, 2.291], [2.224, 2.201], [2.224, 2.233]], "the_cover": {"atoms_per_nm2": 7.8, "height_over_the_conductor's_highest_atom_A": 1.14, "bonds_within_1.25_times_its_shortest_A": {"Ir": [1.92, 2.01, 2.01]}, "percent_of_the_conductance": 0.6}, "percent_of_the_conductance_by_layer_from_the_top": [["Ir2", 5.9], ["Ir2", 7.4], ["Ir2", 6.3], ["Ir2", 6.8], ["Ir2", 7.3], ["Ir2", 7.0], ["Ir2", 6.9], ["Ir2", 7.2], ["Ir2", 7.1], ["Ir2", 6.9], ["Ir2", 7.0], ["Ir2", 6.5], ["Ir2", 7.8], ["Ir2", 9.3]], "surface_states": {"about": "States with over three quarters of their weight within 5 Å of the outermost atoms. We haven't tested which of them are topological.", "percent_of_the_conductance": 0, "percent_of_the_atoms_that_lie_there": 38}}, "structure_in_r²SCAN": {"repeat_A": [[4.086, 2.3591, 0.0], [-1.362, 2.3591, 0.0]], "currents'_directions": {"[10-1]": [1.0, 0.0, 0.0], "[1-21]": [0.0, -1.0, 0.0]}, "atoms_A": [["Ir", 1.359, 0.799, 7.546], ["Ir", -0.004, 0.012, 9.721], ["Ir", 2.721, 1.586, 11.934], ["Ir", 1.359, 0.799, 14.165], ["Ir", -0.004, 0.012, 16.389], ["Ir", 2.719, 1.584, 18.615], ["Ir", 1.357, 0.798, 20.839], ["Ir", -0.006, 0.011, 23.064], ["Ir", 2.716, 1.583, 25.289], ["Ir", 1.356, 0.798, 27.511], ["Ir", -0.01, 0.009, 29.74], ["Ir", 2.718, 1.584, 31.982], ["Ir", 1.347, 0.792, 34.133], ["Ir", -0.013, 0.007, 36.427], ["Ir", 2.721, 3.158, 7.547], ["Ir", 1.358, 2.371, 9.722], ["Ir", 4.083, 3.945, 11.934], ["Ir", 2.721, 3.158, 14.164], ["Ir", 1.358, 2.371, 16.389], ["Ir", 4.08, 3.943, 18.616], ["Ir", 2.719, 3.157, 20.838], ["Ir", 1.358, 2.371, 23.061], ["Ir", 4.078, 3.942, 25.292], ["Ir", 2.715, 3.155, 27.517], ["Ir", 1.355, 2.37, 29.733], ["Ir", 4.083, 3.945, 31.958], ["Ir", 2.709, 3.151, 34.21], ["Ir", 1.403, 2.397, 36.496], ["N", 1.276, 0.751, 37.639]]}, "notes_on_the_results": {"doubts": ["In r²SCAN the cover is unstable to its molecules at this coverage."]}, "run_times": ["r²SCAN relaxation of a bulk crystal, in VASP, 2 runs (1 atoms): 13 to 29 s each on 16 vCPUs (AMD EPYC).", "r²SCAN bands of a bulk crystal, in VASP (1 atoms): 200 s on 16 vCPUs (AMD EPYC).", "PBEsol relaxation of a bulk crystal, in VASP, 2 runs (1 atoms): 6 to 26 s each on 16 vCPUs (AMD EPYC).", "PBEsol bands of a bulk crystal, in VASP (1 atoms): 95 s on 16 vCPUs (AMD EPYC).", "RPBE relaxation of a bulk crystal, in VASP, 2 runs (1 atoms): 7 to 15 s each on 16 vCPUs (AMD EPYC).", "RPBE bands of a bulk crystal, in VASP (1 atoms): 379 s on 16 vCPUs (AMD EPYC).", "PBEsol bands with spin–orbit coupling of a bulk crystal, in VASP (1 atoms): 740 s on 16 vCPUs (AMD EPYC).", "PBEsol relaxation of a film, in VASP, 2 runs (14 atoms): 384 to 2,368 s each on 16 vCPUs (AMD EPYC, Intel Xeon).", "r²SCAN relaxation of a film, in VASP (14 atoms): 1,321 s on 16 vCPUs (Intel Xeon).", "r²SCAN single point of a film, in VASP, 3 runs (14 atoms): 2,491 to 4,530 s each on 16 vCPUs (Intel Xeon).", "r²SCAN bands of a film, in VASP (14 atoms): 2,023 s on 16 vCPUs (AMD EPYC).", "r²SCAN single point of a bulk crystal, in VASP (1 atoms): 42 s on 16 vCPUs (AMD EPYC).", "PBEsol bands of a film, in VASP (14 atoms): 546 s on 16 vCPUs (AMD EPYC).", "PBEsol single point of a bulk crystal, in VASP (1 atoms): 28 s on 16 vCPUs (Intel Xeon).", "RPBE bands of a film, in VASP (14 atoms): 558 s on 16 vCPUs (AMD EPYC).", "RPBE single point of a bulk crystal, in VASP (1 atoms): 20 s on 16 vCPUs (Intel Xeon).", "PBEsol bands with spin–orbit coupling of a film, in VASP (14 atoms): 1,725 s on 16 vCPUs (AMD EPYC).", "PBEsol relaxation of a film, in VASP, 7 runs (29 atoms): 558 to 7,139 s each on 32 vCPUs (AMD EPYC, Intel Xeon).", "PBEsol relaxation of a film, in VASP, which ended unfinished (29 atoms): 5,638 s on 32 vCPUs (Intel Xeon).", "r²SCAN relaxation of a film, in VASP (29 atoms): 7,663 s on 32 vCPUs (Intel Xeon).", "r²SCAN single point of a film, in VASP, 3 runs (29 atoms): 2,794 to 32,235 s each on 32 vCPUs (AMD EPYC).", "r²SCAN bands of a film, in VASP (29 atoms): 6,609 s on 32 vCPUs (AMD EPYC).", "r²SCAN relaxation of a molecule, in VASP, 2 runs (2 atoms): 21 to 35 s each on 16 vCPUs (AMD EPYC).", "r²SCAN single point of a molecule, in VASP (2 atoms): 20 s on 16 vCPUs (AMD EPYC).", "PBEsol bands of a film, in VASP (29 atoms): 2,047 s on 32 vCPUs (AMD EPYC).", "PBEsol single point of a film, in VASP (14 atoms): 591 s on 16 vCPUs (AMD EPYC).", "PBEsol relaxation of a molecule, in VASP, 2 runs (2 atoms): 8 to 25 s each on 16 vCPUs (AMD EPYC, Intel Xeon).", "PBEsol single point of a molecule, in VASP (2 atoms): 11 s on 16 vCPUs (AMD EPYC).", "RPBE bands of a film, in VASP (29 atoms): 2,444 s on 32 vCPUs (AMD EPYC).", "RPBE single point of a film, in VASP (14 atoms): 620 s on 16 vCPUs (AMD EPYC).", "RPBE relaxation of a molecule, in VASP, 2 runs (2 atoms): 7 to 18 s each on 16 vCPUs (AMD EPYC, Intel Xeon).", "RPBE single point of a molecule, in VASP (2 atoms): 19 s on 16 vCPUs (AMD EPYC).", "PBEsol bands with spin–orbit coupling of a film, in VASP (29 atoms): 6,238 s on 32 vCPUs (AMD EPYC)."]}